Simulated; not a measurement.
{"formula": "Ba3CaRu2O9", "space_group": "P-3m1", "property": "dielectric response", "method": {"name": "PBEsol+U (U = 3.5 eV on Ru) perturbation theory, at 0 K, in its magnetic order", "program": "dft", "known_error": "In our tests of PBEsol on magnetic insulators, nearly all with a U, the electronic permittivity was typically 17% above the measured one (17 crystals, whose mean errors ran from 5 to 40%), and the static one typically 15% off, mostly too high, and at worst by about 43% (19, many measured at room temperature), but no tested crystal had a moment on a 4d or 5d metal."}, "notes": ["The indices and the reflectance, at normal incidence, hold well below the gap and above the vibrations, and the polarisability is by Clausius and Mossotti's relation. A single permittivity is a mean over directions, and the single index and the reflectance follow from the mean electronic permittivity. The principal indices are listed lowest first, and the birefringence is their spread.", "Tensors have x along a and y in the plane of a and b, and a Born tensor is that of the atom at its site's listed position, with a row for each direction of the field. An element's sites are numbered in the structure's order.", "The listed frequencies are harmonic, at Γ and transverse, with each degenerate set given once. Stability away from Γ wasn't calculated.", "The remaining notes are on the crystal's structure and ground state.", "r²SCAN can choose the wrong magnetic order, or give one to a crystal that really has none."], "caution": "Some of these results are doubtful; see the notes after them.", "structure": {"cell": {"a": 5.813, "c": 7.162}, "sites": [["Ba", "1a", 0, 0, 0], ["Ba", "2d", "1/3", "2/3", 0.3287], ["Ca", "1b", 0, 0, 0.5], ["Ru", "2d", "1/3", "2/3", 0.8381], ["O", "3e", 0.5, 0, 0], ["O", "6i", 0.1793, 0.8207, 0.687]], "relaxed_in": "r²SCAN", "starting_structure": "a calculated one from the Materials Project"}, "values": {"static_permittivity": 25.0, "electronic_permittivity": 7.15, "ionic_permittivity": 17.8, "refractive_index": 2.67, "principal_refractive_indices": [2.632, 2.693, 2.693], "birefringence": 0.062, "reflectance_below_the_gap": 0.207, "electronic_polarisability_Å3_per_formula_unit": 32.9, "static_permittivity_tensor": [[25.7, 0, 0], [0, 25.7, 0], [0, 0, 23.5]], "electronic_permittivity_tensor": [[7.25, 0, 0], [0, 7.25, 0], [0, 0, 6.93]], "born_charges_e": [{"site": "Ba1", "mean": 2.7, "tensor": [[3.23, 0, 0], [0, 3.23, 0], [0, 0, 1.63]]}, {"site": "Ba2", "mean": 2.84, "tensor": [[2.6, 0, 0], [0, 2.6, 0], [0, 0, 3.3]]}, {"site": "Ca", "mean": 3.8, "tensor": [[3.56, 0, 0], [0, 3.56, 0], [0, 0, 4.28]]}, {"site": "Ru", "mean": 6.13, "tensor": [[6.52, 0, 0], [0, 6.52, 0], [0, 0, 5.35]]}, {"site": "O1", "mean": -2.81, "tensor": [[-1.55, 0, 0], [0, -4.6, -1.98], [0, -1.42, -2.29]]}, {"site": "O2", "mean": -2.67, "tensor": [[-3.04, 0.69, -1.01], [0.69, -2.24, 0.58], [-1.11, 0.64, -2.72]]}], "infrared_active_frequencies_cm-1": [97, 98, 117, 118, 123, 273, 274, 278, 345, 355, 357, 376, 519, 578, 628, 734], "permittivity_that_each_adds": [1.23, 0.09, 5.68, 1.82, 0.26, 2.12, 0.0, 1.15, 1.97, 0.51, 0.14, 0.01, 1.32, 0.76, 0.69, 0.06], "other_optical_frequencies_cm-1": [88, 95, 104, 151, 167, 238, 280, 289, 347, 397, 619, 776], "highest_polar_longitudinal_frequency_cm-1": 758}, "ground_state": {"method": "r²SCAN", "program": "dft", "energy_above_hull_meV_per_atom": 0, "magnetic_order": "antiferromagnetic"}, "notes_on_the_results": {"notes": ["Perturbation theory here doesn't take r²SCAN with spin, so the crystal was relaxed again in PBEsol+U, with a U of 3.5 eV on Ru. These results are for that crystal, and the structure that is given is the one from which it began. The new cell is 2.1% smaller, and its gap on the k-mesh is 1.27 eV.", "Of the 17.8 that the ions add to the mean permittivity, 5.68 comes from the vibration at 117 cm⁻¹ (kinetic energy 48% O, 35% Ba and 14% Ru), 2.12 from that at 273 cm⁻¹ (82% Ca and 17% O) and 1.97 from that at 345 cm⁻¹ (60% O and 33% Ru). The lowest vibration that adds 0.1 or more is at 97 cm⁻¹ (92% Ba), and adds 1.23. The polar vibrations' mean frequency, weighted by what each adds and taken over inverse squares, is 152 cm⁻¹.", "The lowest optical vibration's kinetic energy is 98% Ba, and the highest one's 94% O.", "With so narrow a gap the electronic permittivity can be far off.", "The structure's symmetry forbids piezoelectricity.", "The remaining notes are on the crystal's structure and ground state.", "Without a U, the gap in r²SCAN of a compound with moments on an open d shell can be several times too narrow.", "The ground state leaves out spin–orbit coupling, which is strong on Ru, and can change or remove the moments, and with them the order and any gap."]}, "run_times": {"this_property": ["PBEsol+U single point, 2 runs (15 atoms, spin-polarised): 7 s (4×4×4 k-mesh) and 45 s (243 k-points) on 4 vCPUs (AMD EPYC).", "PBEsol+U relaxation (15 atoms, 4×4×4 k-mesh, spin-polarised, 8 steps): 81 s on 4 vCPUs (AMD EPYC).", "PBEsol+U single point with band energies (15 atoms, 243 k-points, bands at 40 k-points, spin-polarised): 15 s on 16 vCPUs (AMD EPYC).", "PBEsol+U single point with band energies (15 atoms, 243 k-points, bands at 13 k-points, spin-polarised): 54 s on 4 vCPUs (AMD EPYC).", "PBEsol+U DFPT Γ-point phonons, permittivity and Born charges with their ground state (15 atoms, 144 k-points, 144-point k-mesh for the field's response in a reduced basis, spin-polarised): 9.9 min on 16 vCPUs (AMD EPYC).", "Together these used 2.9 vCPU-hours."]}}